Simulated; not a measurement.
{"formula": "Sc4BiS2", "space_group": "Cmcm", "property": "Bader charges", "method": {"name": "r²SCAN, with Bader's analysis of the density", "program": "our DFT code", "known_error": "In our tests on over 100 crystals, our DFT code's and VASP's mean charges of an element differed by 0.01 e in the median, and by about 0.3 e at most, in perchlorates, where our DFT code's match a calculation with all the electrons."}, "notes": ["Sites are numbered by element in the order of the structure's list, and are given only where an element's atoms differ by 0.05 e or more.", "A Bader charge is not an oxidation state: in a salt it's usually smaller, and in an alloy it also counts how the atoms share the space.", "Our own script averages the atoms' charges, and gives any maximum of the density on a bond between two like atoms of a non-metal or metalloid to those atoms.", "Electrons between the atoms, as in an electride, count as an atom's unless the density has a maximum there.", "The values leave out spin–orbit coupling."], "structure": {"cell": {"a": 3.846, "b": 12.199, "c": 12.442}, "sites": [["Sc", "4a", 0, 0, 0], ["Sc", "4c", 0, 0.425, 0.25], ["Sc", "8f", 0, 0.2599, 0.6144], ["Bi", "4c", 0, 0.1077, 0.25], ["S", "8f", 0, 0.3678, 0.0572]], "relaxed_in": "r²SCAN", "starting_structure": "a calculated one from the Alexandria database"}, "values": {"mean_charges_e": {"Sc": 1.35, "Bi": -1.83, "S": -1.8}, "charges_of_unlike_sites_e": {"Sc1": 1.54, "Sc2": 1.34, "Sc3": 1.27}, "mean_basin_volumes_Å3": {"Sc": 13.5, "Bi": 40.4, "S": 25.8}}, "ground_state": {"method": "r²SCAN", "program": "our DFT code", "energy_above_hull_meV_per_atom": 9, "magnetic_order": "none"}, "run_times": {"this_property": ["Our DFT code, r²SCAN single point with Bader charges (14 atoms, 324 k-points): 14 s on 16 vCPUs (AMD EPYC)."]}}